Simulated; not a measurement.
{"formula": "Ba3Ca2Bi3", "space_group": "P6_3/mcm", "property": "magnetic moments under pressure", "method": {"name": "r²SCAN+rVV10, from cells of slightly less and more volume with the shape and atoms relaxed, at 0 K", "program": "dft", "known_error": "In our tests of r²SCAN on three strongly magnetic metals, the net moment's fall with pressure was within 12% of the measured one in two of them, but three times too small in YFe₂, and in 29 crystals whose d ln m/d ln V was 1 or more, another meta-GGA found no magnetic order in half, and typically differed by a factor of two in the rest."}, "notes": ["The values leave out spin–orbit coupling."], "caution": "The crystal's structure or ground state is in some doubt; see the notes after the results.", "values": {"log_moment_slope_with_log_volume": 0.0, "hydrostatic_bulk_modulus_GPa": 28.9}, "structure": {"cell": {"a": 9.873, "c": 7.369}, "sites": [["Ba", "6g", 0.2534, 0, 0.25], ["Ca", "4d", "1/3", "2/3", 0], ["Bi", "6g", 0.6043, 0, 0.25]], "relaxed_in": "r²SCAN+rVV10", "starting_structure": "a calculated one, made by putting other elements into a structure from the Materials Project or the Crystallography Open Database and relaxing it with the learned potential PET-OMat"}, "ground_state": {"method": "r²SCAN+rVV10", "program": "dft", "energy_above_hull_meV_per_atom": 56, "magnetic_order": "ferromagnetic", "kind_of_order_is_decided_in_this_method": false}, "notes_on_the_results": {"notes": ["With 2% less and more volume (steps of 0.02 in ln V), and the shape and atoms relaxed, in the same magnetic order, the pressure changes by +0.60 and −0.56 GPa, which is a bulk modulus of 28.9 GPa. Each 1% of volume changes a by 0.27% and c by 0.46%.", "The integral of the spin density's size, which is 0.13 μB per atom, changes by −0.01% when squeezed and by 0.00% when stretched, so d ln m/d ln V is 0.00. The net moment doesn't change.", "The remaining notes are on the crystal's structure and ground state.", "The magnetic order is undecided, since a rougher run with opposed spins, which are slight within the atomic spheres, ended near or below parallel spins and wasn't followed up. DFT often gives a metal weak moments that the real one lacks, so this one's may not be real.", "The ground state's bands, in r²SCAN+rVV10, touch or overlap only slightly, and that functional can close a real gap."]}, "run_times": {"this_property": ["r²SCAN+rVV10 relaxation in a fixed cell, 5 runs (16 atoms, 175 k-points, spin-polarised): from 20 s (2 steps) to 36 s (4 steps) on 16 vCPUs (AMD EPYC), summing to 2.3 min."]}}